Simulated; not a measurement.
{"formula": "Tl2MoBr6", "space_group": "I4/m", "property": "electric field gradients and quadrupole couplings", "method": {"name": "r²SCAN+U+rVV10 (U = 2.7 eV on Mo)", "program": "dft", "known_error": "In our tests on 74 crystals, none a known magnet or with a U, 83 quadrupole couplings lay typically 10% from the measured ones, but small ones can be far off, and in four salts with nearly degenerate d orbitals Fe's Mössbauer splittings were mostly 1.6 to 3 times too large."}, "notes": ["The gradients are for atoms at rest. Vzz is the tensor's principal value of largest size. A coupling is the size of eQVzz/h, for the isotope's tabulated quadrupole moment Q (Stone, IAEA, INDC(NDS)-0833, 2021). A site's number counts its element's sites in the structure's order.", "Spin–orbit coupling is left out, which can move the gradients at and beside Tl. In our tests it moved some heavy elements' by next to nothing, and Bi's in Bi₂Se₃ by over half.", "We haven't compared a gradient at Tl with measurement, so the known error doesn't cover it.", "The gradients are those of the magnetic state, whose order, uneven filling of the orbitals or slight distortion can give a site a gradient or an asymmetry that the structure's symmetry forbids. Where it makes a site's atoms differ, the largest is given. An NQR line leaves out the hyperfine field of that order, which would split it.", "The remaining notes are on the crystal's structure and ground state.", "r²SCAN+U+rVV10 can choose the wrong magnetic order, or give one to a crystal that really has none.", "With a U, an order of the d orbitals can distort a crystal far more than it really does."], "caution": "The crystal's structure or ground state is in some doubt; see the notes after the results.", "structure": {"cell": {"a": 6.995, "c": 11.126}, "sites": [["Tl", "4d", 0, 0.5, 0.25], ["Mo", "2a", 0, 0, 0], ["Br", "4e", 0, 0, 0.2339], ["Br", "8h", 0.1993, 0.3019, 0]], "relaxed_in": "r²SCAN+U+rVV10 (U = 2.7 eV on Mo)", "starting_structure": "a calculated one, made by putting other elements into a structure from the Materials Project or the Crystallography Open Database and relaxing it with the learned potential PET-OMat"}, "values": {"sites": {"Tl": {"Vzz_1e21_V_per_m2": -1.98, "asymmetry": 0.01}, "Mo": {"Vzz_1e21_V_per_m2": -11.1, "asymmetry": 0.0, "isotope": "95Mo", "quadrupole_coupling_size_MHz": 5.91, "highest_NQR_line_MHz": 1.77}, "Br1": {"Vzz_1e21_V_per_m2": 22.0, "asymmetry": 0.0, "Vzz_axis": "along c (towards a neighbouring Mo)", "isotope": "79Br", "quadrupole_coupling_size_MHz": 164, "highest_NQR_line_MHz": 82.1}, "Br2": {"Vzz_1e21_V_per_m2": 21.7, "asymmetry": 0.4, "Vzz_axis": "at right angles to c (towards a neighbouring Mo)", "isotope": "79Br", "quadrupole_coupling_size_MHz": 162, "highest_NQR_line_MHz": 83.0}}}, "ground_state": {"method": "r²SCAN+U+rVV10", "program": "dft", "energy_above_hull_meV_per_atom": 19, "magnetic_order": "antiferromagnetic"}, "notes_on_the_results": {"notes": ["By Löwdin's projections, Br1's p orbital along the axis of Vzz holds 1.66 electrons, and the two across it 1.84 each on average; Br2's p orbital along the axis of Vzz holds 1.64 electrons, and the two across it 1.82 each on average. These counts move charge from anions to cations, so they compare only between sites with like neighbours, and to about 0.03 electron. In our tests an imbalance of under 0.2 electron followed the gradient poorly.", "The remaining notes are on the crystal's structure and ground state.", "The crystal's relaxation began in space group Fm-3m with 9 atoms in the primitive cell, and didn't keep that symmetry.", "The electrons with a U may settle in several states, and this is the lowest that a search found in this cell.", "The gap in r²SCAN+U+rVV10 may be too narrow, but a U on Mo or W can also open a gap in a crystal that is really a metal."]}, "run_times": {"this_property": ["r²SCAN+U+rVV10 single point with electric field gradients (18 atoms, 72 k-points, spin-polarised): 67 s on 16 vCPUs (Intel Xeon).", "r²SCAN+U+rVV10 single point (18 atoms, 72 k-points, spin-polarised): 37 s on 16 vCPUs (AMD EPYC).", "Together these used 28 vCPU-minutes."]}}